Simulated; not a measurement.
{"formula": "Sn(OH)Cl3·3H2O", "space_group": "P2_1/c", "property": "electric field gradients and quadrupole couplings", "method": {"name": "r²SCAN+rVV10", "program": "dft", "known_error": "In our tests on 74 crystals, 83 quadrupole couplings of various elements lay typically 10% from the measured ones, and within 25% four times in five, though small ones can be far off."}, "notes": ["The gradients are for atoms at rest. Vzz is the tensor's principal value of largest size. A coupling is the size of eQVzz/h, for the isotope's tabulated quadrupole moment Q (Stone, IAEA, INDC(NDS)-0833, 2021). A site's number counts its element's sites in the structure's order.", "Spin–orbit coupling is left out, which can move the gradients at and beside Sn. In our tests it moved some heavy elements' by next to nothing, and Bi's in Bi₂Se₃ by over half.", "Our tests had no ²H. Where water or a CH₃, NH₃ or NH₄ group turns, a measured coupling is an average, and can be far smaller.", "The remaining notes are on the crystal's structure and ground state.", "In a crystal of molecules, the gap in r²SCAN+rVV10 was typically 35 to 45% narrower than by G₀W₀ in our tests."], "caution": "Some of these results are doubtful; see the notes after them.", "values": {"sites": {"Sn": {"Vzz_1e21_V_per_m2": 4.26, "asymmetry": 0.85}, "O1": {"Vzz_1e21_V_per_m2": -11.6, "asymmetry": 0.51, "isotope": "17O", "quadrupole_coupling_size_MHz": 7.21, "highest_NQR_line_MHz": 2.07}, "O2": {"Vzz_1e21_V_per_m2": -12.5, "asymmetry": 0.9, "isotope": "17O", "quadrupole_coupling_size_MHz": 7.76, "highest_NQR_line_MHz": 2.09}, "O3": {"Vzz_1e21_V_per_m2": -13.0, "asymmetry": 0.45, "isotope": "17O", "quadrupole_coupling_size_MHz": 8.02, "highest_NQR_line_MHz": 2.32}, "O4": {"Vzz_1e21_V_per_m2": -13.6, "asymmetry": 0.83, "isotope": "17O", "quadrupole_coupling_size_MHz": 8.44, "highest_NQR_line_MHz": 2.3}, "H1": {"Vzz_1e21_V_per_m2": 3.01, "asymmetry": 0.1, "isotope": "2H", "quadrupole_coupling_size_MHz": 0.208, "highest_NQR_line_MHz": 0.161}, "H2": {"Vzz_1e21_V_per_m2": 3.98, "asymmetry": 0.09, "isotope": "2H", "quadrupole_coupling_size_MHz": 0.275, "highest_NQR_line_MHz": 0.212}, "H3": {"Vzz_1e21_V_per_m2": 3.39, "asymmetry": 0.12, "isotope": "2H", "quadrupole_coupling_size_MHz": 0.234, "highest_NQR_line_MHz": 0.183}, "H4": {"Vzz_1e21_V_per_m2": 2.66, "asymmetry": 0.14, "isotope": "2H", "quadrupole_coupling_size_MHz": 0.184, "highest_NQR_line_MHz": 0.144}, "H5": {"Vzz_1e21_V_per_m2": 4.08, "asymmetry": 0.1, "isotope": "2H", "quadrupole_coupling_size_MHz": 0.282, "highest_NQR_line_MHz": 0.219}, "H6": {"Vzz_1e21_V_per_m2": 2.79, "asymmetry": 0.14, "isotope": "2H", "quadrupole_coupling_size_MHz": 0.193, "highest_NQR_line_MHz": 0.152}, "H7": {"Vzz_1e21_V_per_m2": 3.77, "asymmetry": 0.11, "isotope": "2H", "quadrupole_coupling_size_MHz": 0.26, "highest_NQR_line_MHz": 0.203}, "Cl1": {"Vzz_1e21_V_per_m2": 16.9, "asymmetry": 0.03, "Vzz_axis": "towards a neighbouring Sn", "isotope": "35Cl", "quadrupole_coupling_size_MHz": 33.4, "highest_NQR_line_MHz": 16.7}, "Cl2": {"Vzz_1e21_V_per_m2": 17.2, "asymmetry": 0.22, "Vzz_axis": "towards a neighbouring Sn", "isotope": "35Cl", "quadrupole_coupling_size_MHz": 34.0, "highest_NQR_line_MHz": 17.1}, "Cl3": {"Vzz_1e21_V_per_m2": 20.3, "asymmetry": 0.06, "Vzz_axis": "towards a neighbouring Sn", "isotope": "35Cl", "quadrupole_coupling_size_MHz": 40.1, "highest_NQR_line_MHz": 20.1}}}, "structure": {"cell": {"a": 9.455, "b": 6.357, "c": 15.33, "beta": 126.52}, "sites": [["Sn", "4e", 0.1792, 0.039, 0.0038], ["O", "4e", 0.0493, 0.6816, 0.5323], ["O", "4e", 0.1923, 0.5158, 0.1821], ["O", "4e", 0.3104, 0.1554, 0.1655], ["O", "4e", 0.353, 0.63, 0.8078], ["H", "4e", 0.1041, 0.6984, 0.0836], ["H", "4e", 0.1047, 0.0228, 0.6933], ["H", "4e", 0.2747, 0.6086, 0.2434], ["H", "4e", 0.2677, 0.2082, 0.6747], ["H", "4e", 0.2744, 0.5903, 0.826], ["H", "4e", 0.3293, 0.0535, 0.221], ["H", "4e", 0.4705, 0.6294, 0.8766], ["Cl", "4e", 0.0362, 0.5979, 0.3223], ["Cl", "4e", 0.2564, 0.1293, 0.4675], ["Cl", "4e", 0.442, 0.6523, 0.5779]], "relaxed_in": "r²SCAN+rVV10", "starting_structure": "a measured one from the Crystallography Open Database"}, "ground_state": {"method": "r²SCAN+rVV10", "program": "dft", "energy_above_hull_meV_per_atom": 4, "magnetic_order": "none"}, "notes_on_the_results": {"notes": ["By Löwdin's projections, Cl1's p orbital along the axis of Vzz holds 1.63 electrons, and the two across it 1.93 each on average; Cl2's p orbital along the axis of Vzz holds 1.62 electrons, and the two across it 1.92 each on average; Cl3's p orbital along the axis of Vzz holds 1.59 electrons, and the two across it 1.94 each on average. These counts move charge from anions to cations, so they compare only between sites with like neighbours, and to about 0.03 electron. In our tests such counts followed large changes of a gradient, but not always those of about 10%.", "Where the asymmetry is near 1, Vzz's sign and axis say little."]}, "run_times": {"this_property": ["r²SCAN+rVV10 single point with electric field gradients (60 atoms, 48 k-points): 24 s on 16 vCPUs (Intel Xeon).", "r²SCAN+rVV10 single point (60 atoms, 48 k-points): 33 s on 16 vCPUs (Intel Xeon).", "Together these used 15 vCPU-minutes."]}}